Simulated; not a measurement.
{"formula": "YSc2O4", "space_group": "Cmcm", "property": "relaxed structure and formation energy", "method": {"name": "r²SCAN", "program": "dft", "known_error": "On oxides and halides in our tests, it missed measured formation enthalpies by 0.07 eV per atom and volumes by 1% on average. Its competing phases and elements may have used one too. Put on one zero, their energies agreed within 0.13 meV per atom in nine of ten, but about one magnetic run in fifty ended in another state."}, "notes": ["A learned potential took the relaxation's first steps, and DFT finished it. No distortion of lower symmetry was looked for, except any that an order of spins or orbitals brings, so the crystal may be unstable against one.", "The hull is built from a list of measured and predicted phases of these elements, in the same method. Most of those were relaxed by a learned potential and then loosely by DFT, which in a few left the potential's cell as it was.", "In our tests the cohesive energies of 22 transition metals missed by 0.4 eV per atom on average, and a compound carries its elements' errors in proportion.", "The states at the Fermi level are averaged over about 0.1 eV.", "A label such as O1 counts that element's sites, in the structure's order.", "The formation energy is relative to hcp Y (ferromagnetic in r²SCAN, unlike the real metal; the moments lower it by about 40 meV per atom), hcp Sc (ferromagnetic in r²SCAN, unlike the real metal; the moments lower it by about 40 meV per atom) and O₂ molecules.", "Our list of phases has no other structure of this formula, so none was compared."], "values": {"formation_energy_eV_per_atom": -3.649, "energy_above_hull_meV_per_atom": 32, "cohesive_energy_eV_per_atom": 7.01, "band_gap_eV": 0.0, "states_at_fermi_level_per_eV_per_atom": 0.14, "unenhanced_sommerfeld_coefficient_mJ_per_K2_per_mol_of_atoms": 0.34, "density_g_per_cm3": 4.86, "volume_Å3_per_atom": 11.85, "magnetic_order": "none", "dimensions_of_bonding": 3, "is_polar": false, "nearest_neighbours_Å": {"Sc–O": 2.08, "Y–O": 2.27}, "neighbours": {"Y": "8 O (2 at 2.27, 4 at 2.36 and 2 at 2.86 Å)", "Sc": "6 O at 2.08 to 2.21 Å [ScO₆ octahedron, angles 83 to 96°]", "O1": "4 Sc at 2.17 Å and 2 Y at 2.86 Å", "O2": "2 Sc at 2.08 Å and 2 Y at 2.27 Å", "O3": "3 Sc (1 at 2.14 and 2 at 2.21 Å) and 2 Y at 2.36 Å"}, "shortest_distances_of_other_pairs_Å": {"Sc–Sc": 3.01, "Y–Y": 3.12, "Y–Sc": 3.19}, "lowest_mixture_of_other_formulas": [{"formula": "Sc2O3", "space_group": "Ia-3", "share_of_atoms": 0.476, "formation_energy_eV_per_atom": -3.857, "structure_is_from": "the Materials Project"}, {"formula": "Y3ScO6", "space_group": "R-3", "share_of_atoms": 0.476, "formation_energy_eV_per_atom": -3.873, "structure_is_by_analogy": true}, {"formula": "Sc", "share_of_atoms": 0.048}], "energy_above_that_mixture_meV_per_atom": 32}, "structure": {"cell": {"a": 3.12, "b": 10.33, "c": 10.291}, "sites": [["Y", "4c", 0, 0.1207, 0.25], ["Sc", "8f", 0, 0.3713, 0.0688], ["O", "4a", 0, 0, 0], ["O", "4c", 0, 0.4611, 0.25], ["O", "8f", 0, 0.2737, 0.6149]], "relaxed_in": "r²SCAN", "before_relaxation": {"source": "a calculated one from the Alexandria database", "space_group": "Cmcm", "cell": {"a": 3.147, "b": 10.409, "c": 10.379}, "sites": [["Y", "4c", 0, 0.1212, 0.25], ["Sc", "8f", 0, 0.3715, 0.0691], ["O", "4a", 0, 0, 0], ["O", "4c", 0, 0.4612, 0.25], ["O", "8f", 0, 0.2734, 0.6145]]}}, "notes_on_the_results": {"notes": ["The relaxed crystal is itself among the listed phases, one from Alexandria.", "No lower state came from starting with parallel spins."]}, "run_times": {"relaxation_and_ground_state": ["The learned potential PET-MAD, first guess at the structure, which DFT may not use (14 atoms): 12 s on 4 vCPUs (AMD EPYC).", "r²SCAN single point, 5 runs (14 atoms): from 4 s (108 k-points, light settings) to 24 s (576 k-points) on 4 vCPUs, summing to 73 s.", "r²SCAN relaxation (14 atoms, 240 k-points, 6 steps): 18 s on 4 vCPUs (AMD EPYC 9R45).", "r²SCAN single point with band energies (14 atoms, 324 k-points, bands at 274 k-points): 36 s on 4 vCPUs (Intel Xeon 6975P-C).", "Together these used 9.3 vCPU-minutes."]}}